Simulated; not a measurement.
{"formula": "CsSc(SeO3)2", "space_group": "Pnma", "property": "relaxed structure and ground state", "method": {"name": "r²SCAN+rVV10", "program": "dft", "in_general": "The crystal is relaxed with density functional theory in a plane-wave PAW code, using r²SCAN+rVV10, with spin. That is r²SCAN, a meta-GGA functional, with the nonlocal rVV10 term for dispersion forces. DFT starts from a learned potential's guess (PET-MAD or PET-OMat) where that lies near the starting structure, and from the starting structure too where the guess goes far. A few collinear magnetic orders are tried wherever a moment survives, and the relaxation keeps the starting symmetry unless such an order lowers it. All this is at 0 K, for perfectly ordered crystals, without zero-point energy, spin–orbit coupling or a Hubbard U."}, "values": {"volume_Å3_per_atom": 16.74, "density_g_per_cm3": 4.28, "formation_energy_eV_per_atom": -1.94, "cohesive_energy_eV_per_atom": 4.69, "band_gap_eV": 4.72, "least_direct_gap_eV": 4.75, "magnetic_order": "none"}, "structure": {"cell": {"a": 17.362, "b": 5.621, "c": 6.861}, "sites": [["Cs", "4c", 0.1102, 0.25, 0.1358], ["Sc", "4c", 0.3714, 0.25, 0.1612], ["Se", "4c", 0.0297, 0.25, 0.6137], ["Se", "4c", 0.2523, 0.25, 0.6099], ["O", "4c", 0.3197, 0.25, 0.4309], ["O", "4c", 0.4316, 0.25, 0.8874], ["O", "8d", 0.0492, 0.0134, 0.761], ["O", "8d", 0.1972, 0.0161, 0.5396]], "relaxed_in": "r²SCAN+rVV10", "starting_structure": "a measured one from the Crystallography Open Database", "before_relaxation": {"space_group": "Pnma", "cell": {"a": 17.48, "b": 5.604, "c": 6.992}, "sites": [["Cs", "4c", 0.1062, 0.25, 0.1306], ["Sc", "4c", 0.3698, 0.25, 0.1471], ["Se", "4c", 0.0311, 0.25, 0.6101], ["Se", "4c", 0.2518, 0.25, 0.5848], ["O", "4c", 0.3151, 0.25, 0.407], ["O", "4c", 0.4344, 0.25, 0.8851], ["O", "8d", 0.0524, 0.0128, 0.7529], ["O", "8d", 0.1965, 0.0184, 0.5241]]}}, "measured": ["Measured at 298 K: a = 17.480 Å, b = 5.604 Å and c = 6.992 Å (Song and Ok, Inorganic Chemistry, 2015; COD 4342921). The relaxed volume is 2.2% smaller. In the measured cell, the relaxed fractional coordinates put every atom within 0.19 Å of its measured place."], "notes_on_the_results": {"notes": ["Relaxed CsSc(SeO₃)₂: space group Pnma, 40 atoms in the primitive cell, 16.74 Å³ per atom, 4.28 g/cm³", "Neighbours: Cs has 12 O at 3.08 to 3.72 Å and 3 Se (1 at 3.56 and 2 at 3.69 Å) [1 more Se at 3.85 Å]. Sc has 6 O at 2.06 to 2.15 Å [ScO₆ octahedron, angles 86 to 96°]. Se1 has 3 O at 1.70 Å and 1 Cs at 3.56 Å. Se2 has 3 O at 1.70 Å and 2 Cs at 3.69 Å. O1, O2 and O3 have 1 Se at 1.70 Å, 1 Sc at 2.06 to 2.15 Å (Se–O–Sc 119 to 162°) and 2 Cs at 3.08 to 3.38 Å. O4 has 1 Se at 1.70 Å, 1 Sc at 2.09 Å (Se–O–Sc 140°) and 2 Cs at 3.42 and 3.72 Å.", "Formation energy: −1.940 eV per atom, from bcc Cs (space group Im-3m), hcp Sc (space group P6_3/mmc, ferromagnetic in r²SCAN+rVV10, unlike the real metal; the moments lower it by about 40 meV per atom), trigonal Se (space group P3_121) and O₂ molecules.", "Magnetism: no moments survive from a start with parallel spins.", "Band gap (r²SCAN+rVV10): 4.72 eV, indirect, from a point near k = (0, 0.22, 0.27) to the zone-boundary point k = (0, 0.5, 0.5). The least direct gap is 4.75 eV, at a point near k = (0, 0, 0.21). Here k is in the reciprocal axes of the conventional cell."]}, "run_times": {"this_calculation": ["The learned potential PET-MAD, first guess at the structure, which DFT may not use (40 atoms): 14 s on 4 vCPUs (AMD EPYC).", "r²SCAN+rVV10 single point, 2 runs (40 atoms): 16 s (72 k-points) and 21 s (16 k-points, spin-polarised) on 16 vCPUs (AMD EPYC).", "r²SCAN+rVV10 relaxation (40 atoms, 16 k-points, 8 steps): 25 s on 16 vCPUs (AMD EPYC).", "r²SCAN+rVV10 single point with band energies, 4 runs (40 atoms, 16 k-points): from 11 s (bands at 10 k-points) to 19 s (bands at 35 k-points) on 16 vCPUs (AMD EPYC), summing to 63 s.", "Together these used 34 vCPU-minutes."]}}